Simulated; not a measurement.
{"formula": "Ba5RhSb2", "space_group": "Pbam", "property": "electric field gradients and quadrupole couplings", "method": {"name": "r²SCAN+rVV10", "program": "dft", "known_error": "In our tests on 74 crystals, 83 quadrupole couplings of various elements lay typically 10% from the measured ones, and within 25% four times in five, though small ones can be far off."}, "notes": ["The gradients are for atoms at rest. Vzz is the tensor's principal value of largest size. A coupling is the size of eQVzz/h, for the isotope's tabulated quadrupole moment Q (Stone, IAEA, INDC(NDS)-0833, 2021). A site's number counts its element's sites in the structure's order.", "Spin–orbit coupling is left out, which can move the gradients at and beside Sb. In our tests it moved some heavy elements' by next to nothing, and Bi's in Bi₂Se₃ by over half."], "caution": "Some of these results are doubtful; see the notes after them.", "structure": {"cell": {"a": 8.861, "b": 13.639, "c": 5.084}, "sites": [["Ba", "2a", 0, 0, 0], ["Ba", "4g", 0.1373, 0.303, 0], ["Ba", "4h", 0.1864, 0.5739, 0.5], ["Rh", "2c", 0, 0.5, 0], ["Sb", "4h", 0.0738, 0.8301, 0.5]], "relaxed_in": "r²SCAN+rVV10", "starting_structure": "a guess, made by putting other elements into another crystal's structure, and relaxing or resizing it with learned potentials"}, "values": {"sites": {"Ba1": {"Vzz_1e21_V_per_m2": 20.6, "asymmetry": 0.08, "isotope": "137Ba", "quadrupole_coupling_size_MHz": 117, "highest_NQR_line_MHz": 58.8}, "Ba2": {"Vzz_1e21_V_per_m2": 12.3, "asymmetry": 0.15, "isotope": "137Ba", "quadrupole_coupling_size_MHz": 70.0, "highest_NQR_line_MHz": 35.2}, "Ba3": {"Vzz_1e21_V_per_m2": -5.5, "asymmetry": 0.28, "isotope": "137Ba", "quadrupole_coupling_size_MHz": 31.4, "highest_NQR_line_MHz": 15.9}, "Rh": {"Vzz_1e21_V_per_m2": -12.6, "asymmetry": 0.04}, "Sb": {"Vzz_1e21_V_per_m2": 4.89, "asymmetry": 0.09, "Vzz_axis": "at 87° to its shortest bond (to Ba)", "isotope": "121Sb", "quadrupole_coupling_size_MHz": 64.2, "highest_NQR_line_MHz": 19.2}}}, "ground_state": {"method": "r²SCAN+rVV10", "program": "dft", "energy_above_hull_meV_per_atom": 0, "magnetic_order": "none"}, "notes_on_the_results": {"notes": ["Among the atoms of Sb, Vzz lies along 2 different directions.", "By Löwdin's projections, Sb's p orbital along the axis of Vzz holds 1.30 electrons, and the two across it 1.32 each on average. These counts move charge from anions to cations, so they compare only between sites with like neighbours, and to about 0.03 electron. In our tests an imbalance of under 0.2 electron followed the gradient poorly.", "At Ba1, Ba2, Ba3 and Rh, a coarser mesh of k-points may change the gradient by up to a quarter, or by 0.04 × 10²¹ V/m² where it is small."]}, "run_times": {"this_property": ["r²SCAN+rVV10 single point with electric field gradients, 2 runs (16 atoms): 24 s (144 k-points) and 39 s (336 k-points) on 16 vCPUs (AMD EPYC).", "r²SCAN+rVV10 single point (16 atoms, 144 k-points): 33 s on 16 vCPUs (AMD EPYC).", "Together these used 26 vCPU-minutes."]}}